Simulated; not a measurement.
{"formula": "CaLa4Ag5", "space_group": "P4/mmm", "property": "Bader charges", "method": {"name": "r²SCAN, with Bader's analysis of the density", "program": "our DFT code", "known_error": "In our tests on over 100 crystals, our DFT code's and VASP's mean charges of an element differed by 0.01 e in the median, and by about 0.3 e at most, in perchlorates, where our DFT code's match a calculation with all the electrons."}, "notes": ["A Bader charge is not an oxidation state: in a salt it's usually smaller, and in an alloy it also counts how the atoms share the space.", "Our own script averages the atoms' charges, and gives any maximum of the density on a bond between two like atoms of a non-metal or metalloid to those atoms.", "Electrons between the atoms, as in an electride, count as an atom's unless the density has a maximum there."], "values": {"mean_charges_e": {"Ca": 1.34, "La": 1.32, "Ag": -1.32}, "mean_basin_volumes_Å3": {"Ca": 15.6, "La": 24.9, "Ag": 31.6}}, "structure": {"cell": {"a": 3.776, "c": 19.145}, "sites": [["Ca", "1a", 0, 0, 0], ["La", "2g", 0, 0, 0.196], ["La", "2g", 0, 0, 0.3992], ["Ag", "1d", 0.5, 0.5, 0.5], ["Ag", "2h", 0.5, 0.5, 0.0969], ["Ag", "2h", 0.5, 0.5, 0.2971]], "relaxed_in": "r²SCAN", "starting_structure": "a calculated one from the Alexandria database"}, "ground_state": {"method": "r²SCAN", "program": "our DFT code", "energy_above_hull_meV_per_atom": 18, "magnetic_order": "none"}, "run_times": {"this_property": ["Our DFT code, r²SCAN single point with Bader charges (10 atoms, 324 k-points): 28 s on 4 vCPUs (AMD EPYC)."]}}